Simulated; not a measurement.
{"formula": "BaAu2In5", "space_group": "C2/m", "property": "Bader charges", "method": {"name": "r²SCAN, with Bader's analysis of the density", "program": "our DFT code", "known_error": "In our tests on over 100 crystals, our DFT code's and VASP's mean charges of an element differed by 0.01 e in the median, and by about 0.3 e at most, in perchlorates, where our DFT code's match a calculation with all the electrons."}, "notes": ["Sites are numbered by element in the order of the structure's list, and are given only where an element's atoms differ by 0.05 e or more.", "A Bader charge is not an oxidation state: in a salt it's usually smaller, and in an alloy it also counts how the atoms share the space.", "Our own script averages the atoms' charges, and gives any maximum of the density on a bond between two like atoms of a non-metal or metalloid to those atoms.", "Electrons between the atoms, as in an electride, count as an atom's unless the density has a maximum there.", "The values leave out spin–orbit coupling."], "structure": {"cell": {"a": 11.906, "b": 8.133, "c": 4.567, "beta": 111.76}, "sites": [["Ba", "2a", 0, 0, 0], ["Au", "4i", 0.25, 0, 0.738], ["In", "2b", 0, 0.5, 0], ["In", "8j", 0.1477, 0.309, 0.6533]], "relaxed_in": "r²SCAN", "starting_structure": "a calculated one from the Alexandria database"}, "values": {"mean_charges_e": {"Ba": 1.31, "Au": -1.13, "In": 0.19}, "charges_of_unlike_sites_e": {"In1": 0.12, "In2": 0.2}, "mean_basin_volumes_Å3": {"Ba": 28.6, "Au": 27.7, "In": 24.3}}, "ground_state": {"method": "r²SCAN", "program": "our DFT code", "energy_above_hull_meV_per_atom": 31, "magnetic_order": "none"}, "run_times": {"this_property": ["Our DFT code, r²SCAN single point with Bader charges (8 atoms, 480 k-points): 29 s on 16 vCPUs (AMD EPYC)."]}}